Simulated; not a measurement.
{"formula": "C28H30MnN4O8", "space_group": "P-1", "property": "effective masses", "method": {"name": "r²SCAN+rVV10 without spin–orbit coupling or phonons, as the bare bands' conductivity masses, averaged over each edge's carriers at 300 K", "program": "The DFT code and BoltzTraP2 26.3.1"}, "notes": ["A carrier's mass is the harmonic mean over directions.", "The distance to the next band is the least at one k-point, among the states within 0.1 eV of the edge.", "A density-of-states mass is that of one band with both spins which would hold as many carriers.", "The moments are held in their order, which a real crystal may have lost at 300 K. Another order, even of nearly the same energy, can halve or double a heavy mass.", "Values are capped at 50 mₑ. A heavier mass is only rough, and the interpolation's noise can make it far too light.", "Coordinates of k are in the reciprocal axes of the conventional cell.", "The remaining notes are on the crystal's structure and ground state.", "Without a U, the gap in r²SCAN+rVV10 of a compound with moments on an open d shell can be several times too narrow.", "r²SCAN+rVV10 can choose the wrong magnetic order, or give one to a crystal that really has none."], "caution": "Some of these results are doubtful; see the notes after them.", "values": {"electron_mass_mₑ": 3.6, "electron_masses_by_direction_mₑ": {"at 2° from a": 1.3, "at 17° from b": 12, "normal to the ab plane": "over 50"}, "electron_density_of_states_mass_mₑ": 4.0, "effective_density_of_conduction_states_at_300_K_per_cm3": 2e+20, "conduction_bottom_at": "zone-boundary point k = (0, 0.5, 0)", "distance_to_the_next_conduction_band_of_its_spin_eV": 0.15, "distance_to_the_conduction_bottom_of_the_other_spin_eV": 0.03, "hole_mass_mₑ": "over 50", "hole_masses_by_direction_mₑ": {"at 5° from [1−11]": "over 50", "at 15° from [1−1−1]": "over 50", "at 16° from [110]": "over 50"}, "hole_density_of_states_mass_mₑ": 12, "effective_density_of_valence_states_at_300_K_per_cm3": 1e+21, "valence_top_at": "zone-boundary point k = (0.5, 0, 0.5)", "distance_to_the_next_valence_band_of_its_spin_eV": 0.35, "distance_to_the_valence_top_of_the_other_spin_eV": 2.05}, "structure": {"cell": {"a": 7.217, "b": 10.172, "c": 10.338, "alpha": 65.85, "beta": 76.7, "gamma": 70.86}, "sites": [["N", "2i", 0.147, 0.5048, 0.124], ["N", "2i", 0.2128, 0.8388, 0.8985], ["H", "2i", -0.0046, 0.2854, 0.4982], ["H", "2i", -0.0016, 0.8575, 0.7867], ["H", "2i", 0.0139, 0.5535, 0.0835], ["H", "2i", 0.0936, 0.0898, 0.5437], ["H", "2i", 0.1793, 0.2144, 0.3804], ["H", "2i", 0.1867, 0.5569, 0.1758], ["H", "2i", 0.1809, 0.4387, 0.5182], ["H", "2i", 0.213, 0.1923, 0.8148], ["H", "2i", 0.2278, 0.2018, 0.9581], ["H", "2i", 0.2134, 0.6761, 0.6732], ["H", "2i", 0.3056, 0.0209, 0.2685], ["H", "2i", 0.4283, 0.9676, 0.6253], ["H", "2i", 0.4468, 0.8096, 0.9992], ["H", "2i", 0.4487, 0.4481, 0.6245], ["H", "2i", 0.4404, 0.4467, 0.2674], ["Mn", "1a", 0, 0, 0], ["C", "2i", 0.1296, 0.1972, 0.4932], ["C", "2i", 0.1501, 0.802, 0.8086], ["C", "2i", 0.2461, 0.7776, 0.2547], ["C", "2i", 0.2667, 0.3942, 0.084], ["C", "2i", 0.2706, 0.7016, 0.7459], ["C", "2i", 0.2867, 0.2023, 0.5625], ["C", "2i", 0.2932, 0.3373, 0.5648], ["C", "2i", 0.3992, 0.776, 0.928], ["C", "2i", 0.4334, 0.0736, 0.6235], ["C", "2i", 0.4077, 0.7849, 0.3187], ["C", "2i", 0.4163, 0.9201, 0.3181], ["C", "2i", 0.4442, 0.3434, 0.6231], ["C", "2i", 0.4637, 0.6345, 0.7783], ["C", "2i", 0.4698, 0.3277, 0.1284], ["O", "2i", 0.1312, 0.9017, 0.1892], ["O", "2i", 0.2108, 0.1364, 0.9163], ["O", "2i", 0.2126, 0.3452, 0.0099], ["O", "2i", 0.2339, 0.6519, 0.2703]], "relaxed_in": "r²SCAN+rVV10", "starting_structure": "a measured one from the Crystallography Open Database"}, "ground_state": {"method": "r²SCAN+rVV10", "program": "dft", "energy_above_hull_meV_per_atom": 147, "magnetic_order": "ferromagnetic", "kind_of_order_is_decided_in_this_method": false}, "notes_on_the_results": {"notes": ["Electrons, whose edge lies at the zone-boundary point k = (0, 0.5, 0): 1.34 mₑ at 2° from a, 11.7 at 17° from b and 410 normal to the ab plane, with a harmonic mean of 3.60. Their density-of-states mass, that of one band with both spins which would hold as many carriers as all their valleys do, is 3.97 mₑ. At the edge's own wavevector, the next band of its spin lies 0.27 eV higher. Among the states within 0.1 eV of the edge, that vertical distance falls to about 0.15 eV. The other spin's edge lies about 0.03 eV higher.", "Holes, whose edge lies at the zone-boundary point k = (0.5, 0, 0.5): 77 mₑ at 5° from [1−11], 540 at 15° from [1−1−1] and 1200 at 16° from [110], with a harmonic mean of 190. Their density-of-states mass, that of one band with both spins which would hold as many carriers as all their valleys do, is 11.8 mₑ. At the edge's own wavevector, the next band of its spin lies 0.39 eV lower. Among the states within 0.1 eV of the edge, that vertical distance falls to about 0.35 eV. The other spin's edge lies about 2.05 eV lower.", "The gap of these bands, 1.15 eV, is well under HSE06's, 2.77, so their edges may be other states than the real ones, or have other shapes.", "The remaining notes are on the crystal's structure and ground state.", "The magnetic order is undecided, since the lowest states are too close to rank with confidence. The spins lie 7.2 Å or more apart and hardly couple, so they would be paramagnetic at all but the lowest temperatures."], "on_the_method": {"known_error": "We have no test on magnets or on crystals of molecules or on bands as narrow as its electrons' and holes', whose masses depend strongly on the functional, and whose real carriers often hop as small polarons."}}, "run_times": {"this_property": ["r²SCAN+rVV10 single point with band energies, 5 runs (71 atoms, 96 k-points, spin-polarised): from 2.0 min (bands at 293 k-points) to 3.9 min (bands at 320 k-points) on 16 vCPUs, summing to 14 min.", "BoltzTraP2, band interpolation and Boltzmann transport (71 atoms, 6 bands, 567 irreducible k-points): 7 s on 4 vCPUs (Intel Xeon).", "Together these used 3.7 vCPU-hours."]}}